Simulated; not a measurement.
{"formula": "Gd6NpO12", "space_group": "R-3", "property": "effective masses", "method": {"name": "r²SCAN without spin–orbit coupling or phonons, as the bare bands' conductivity masses, averaged over each edge's carriers at 300 K", "program": "The DFT code and BoltzTraP2 26.3.1"}, "notes": ["A carrier's mass is the harmonic mean over directions.", "The distance to the next band is the least at one k-point, among the states within 0.1 eV of the edge.", "A density-of-states mass is that of one band with both spins which would hold as many carriers.", "The moments are held in their order, which a real crystal may have lost at 300 K. Another order, even of nearly the same energy, can halve or double a heavy mass.", "Values are capped at 50 mₑ. A heavier mass is only rough, and the interpolation's noise can make it far too light.", "In reality an actinide's 5f bands are much changed by spin–orbit coupling and by correlation, which are left out, so the figures for any edge that is made of them are only a rough guide.", "Coordinates of k are in the reciprocal axes of the conventional cell.", "The remaining notes are on the crystal's structure and ground state.", "A partly filled 5f shell has several states in r²SCAN, and a calculation can end in one that is up to 0.1 eV per atom above the lowest, with another gap and another ranking of the magnetic orders.", "The ground state's moments on neptunium are the spins alone, without the orbital moments that spin–orbit coupling brings. The real moments on neptunium, and their order, may be quite different, or they may vanish.", "r²SCAN puts the filled 5f levels of neptunium too high and the empty ones too low, so the real gap may be much wider than r²SCAN's, as it was by 1.5 to 2 eV in our tests of three dioxides.", "With spin–orbit coupling a gap in r²SCAN is usually too narrow, so it needn't be nearer the real one than the gap without.", "r²SCAN can choose the wrong magnetic order, or give one to a crystal that really has none."], "caution": "Some of these results are doubtful; see the notes after them.", "values": {"electron_mass_mₑ": "over 50", "electron_masses_by_direction_mₑ": {"in the ab plane": "over 50", "along c": "over 50"}, "electron_density_of_states_mass_mₑ": 22, "effective_density_of_conduction_states_at_300_K_per_cm3": 2.6e+21, "conduction_bottom_at": "zone-boundary point k = (0.5, 0, 0.5)", "distance_to_the_next_conduction_band_of_its_spin_eV": 0.0, "distance_to_the_conduction_bottom_of_the_other_spin_eV": 0.09, "hole_mass_mₑ": "over 50", "hole_masses_by_direction_mₑ": {"in the ab plane": "over 50", "along c": "over 50"}, "hole_density_of_states_mass_mₑ": 17, "effective_density_of_valence_states_at_300_K_per_cm3": 1.8e+21, "valence_top_at": "Γ", "distance_to_the_next_valence_band_of_its_spin_eV": 0.21, "distance_to_the_valence_top_of_the_other_spin_eV": 0.23}, "structure": {"cell": {"a": 10.044, "c": 9.53}, "sites": [["Gd", "18f", 0.0406, 0.2529, 0.6428], ["Np", "3a", 0, 0, 0], ["O", "18f", 0.0324, 0.2223, 0.3997], ["O", "18f", 0.0388, 0.1936, 0.8887]], "relaxed_in": "r²SCAN", "starting_structure": "a guess, made by putting other elements into another crystal's structure, and relaxing or resizing it with learned potentials"}, "ground_state": {"method": "r²SCAN", "program": "dft", "energy_above_hull_meV_per_atom": 0, "magnetic_order": "ferrimagnetic", "kind_of_order_is_decided_in_this_method": false}, "notes_on_the_results": {"notes": ["Electrons, whose edge lies at the zone-boundary point k = (0.5, 0, 0.5): 66 mₑ in the ab plane and 100 along c, with a harmonic mean of 75. Their density-of-states mass, that of one band with both spins which would hold as many carriers as all their valleys do, is 22.2 mₑ. At the edge's own wavevector, the next band of its spin lies 0.06 eV higher. Among the states within 0.1 eV of the edge, that vertical distance falls to zero. The other spin's edge lies about 0.09 eV higher.", "Holes, whose edge lies at Γ: 170 mₑ in the ab plane and 140 along c, with a harmonic mean of 160. Their density-of-states mass, that of one band with both spins which would hold as many carriers as all their valleys do, is 17.2 mₑ. At the edge's own wavevector, the next band of its spin lies 0.36 eV lower. Among the states within 0.1 eV of the edge, that vertical distance falls to about 0.21 eV. The other spin's edge lies about 0.23 eV lower.", "HSE06 puts the valence top near k = (0, 0.5, 0.14), so the holes' masses may differ from these.", "The gap of these bands, 2.23 eV, is well under HSE06's, 3.71, so their edges may be other states than the real ones, or have other shapes.", "The remaining notes are on the crystal's structure and ground state.", "The magnetic order is undecided, since the lowest states are too close to rank with confidence."], "on_the_method": {"known_error": "We have no test on magnets or on bands as narrow as its electrons' and holes', whose masses depend strongly on the functional, and whose real carriers often hop as small polarons."}}, "run_times": {"this_property": ["r²SCAN single point with band energies, 4 runs (19 atoms, 160 k-points, spin-polarised): from 88 s (bands at 34 k-points) to 6.0 min (bands at 320 k-points) on 16 vCPUs (Intel Xeon), summing to 15 min.", "BoltzTraP2, band interpolation and Boltzmann transport (19 atoms, 14 bands, 114 irreducible k-points): 7 s on 4 vCPUs (AMD EPYC).", "Together these used 4.0 vCPU-hours."]}}